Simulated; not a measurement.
{"formula": "RhPdAuSn", "space_group": "F-43m", "property": "Mössbauer parameters", "of": {"nucleus": "197Au"}, "method": {"name": "r²SCAN", "program": "dft", "known_error": "In our tests on ten salts, and no alloy, its splittings missed the measured ones by 0.4 mm/s on average, and by as much where they were small."}, "notes": ["The parameters are for atoms at rest. They are calculated with harder PAW data than usual. Velocities are for the γ ray of 77.3 keV.", "The values leave out spin–orbit coupling."], "structure": {"cell": {"a": 6.406}, "sites": [["Rh", "4a", 0, 0, 0], ["Pd", "4b", 0.5, 0.5, 0.5], ["Au", "4c", 0.25, 0.25, 0.25], ["Sn", "4d", 0.75, 0.75, 0.75]], "relaxed_in": "r²SCAN", "starting_structure": "a calculated one from the Alexandria database"}, "values": {"sites": {"Au": {"isomer_shift_mm_per_s": null, "quadrupole_splitting_mm_per_s": 0}}}, "ground_state": {"method": "r²SCAN", "program": "dft", "energy_above_hull_meV_per_atom": 56, "magnetic_order": "none"}, "notes_on_the_results": {"notes": ["At Au the isomer shift comes out as +0.27 mm/s.", "By Löwdin's projections, Au's d orbitals hold 9.70 electrons. These counts move charge from anions to cations, so they compare only between sites with like neighbours, and to about 0.03 electron.", "The isomer shift is against a source in Pt, from the density at the nucleus by a straight line that is fitted to the measured shifts of 12 sites. It misses those by nearly a fifth of their range, so the shift isn't given as a value."]}, "run_times": {"this_property": ["r²SCAN single point with electric field gradients, 2 runs (4 atoms, 800 eV cutoff): 51 s (18×18×18 k-mesh) and 67 s (25×25×25 k-mesh) on 4 vCPUs (Intel Xeon).", "r²SCAN single point (4 atoms, 15×15×15 k-mesh): 13 s on 4 vCPUs (Intel Xeon).", "Together these used 8.7 vCPU-minutes."]}}